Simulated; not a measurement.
{"reaction": "Sn(tBu)(NMe2)3 → SnH(tBu)(NMe2)2 + MeN=CH2", "what": "β-Hydride elimination from NMe2 in (tert-butyl)tris(dimethylamido)tin, in the gas", "ligands": {"tBu": "tert-butyl", "NMe2": "dimethylamido"}, "about": "Each species is calculated as one uncharged molecule in vacuum, in its lowest form found, whatever its form in a real solid, liquid or vapour. Molecules are chosen to fill series, and some have never been made.", "series": ["β-Hydride elimination from NMe2 in Sn(NMe2)3Z, in the gas"], "method": {"program": "The DFT code, in Gaussian basis sets, with all electrons and scalar relativity (X2C).", "structures": "Shapes, conformers and spins were searched with the learned potential OrbMol-v2. The lowest few of each spin were then relaxed in PBE0-D3(BJ), which also gave the harmonic vibrations. That used x2c-TZVPPall on C and H, and the energies' basis on other atoms.", "energies": "Single points on those structures, each with a search for lower electronic states, in x2c-TZVPPall (quadruple zeta from K on) with added diffuse functions, and with no counterpoise correction. Open shells are unrestricted, and so is a singlet where that lowers it. Each species has the spin that is lowest in ωB97M-V, which is the main method. ωB97M(2) is a double hybrid.", "CCSD(T)": "On restricted Hartree–Fock orbitals, in x2c-TZVPPall, plus MP2's change on going to x2c-QZVPPall with added diffuse functions. Hf to Hg instead have cc-pwCVTZ-PP and cc-pwCVQZ-PP, with core potentials. The valence is correlated, with any shells just under it, and the rest is frozen. It isn't extrapolated to a complete basis.", "thermal_terms": "An ideal gas at 1 bar, of rigid rotors with PBE0-D3(BJ)'s unscaled harmonic vibrations. The entropy of modes under about 100 cm⁻¹ is damped by Grimme's formula. Only one conformer counts, so entropies and free energies of floppy molecules are rough. All the methods share these terms, and the spin–orbit shift.", "charges_and_bond_orders": "Intrinsic charges and spin populations come from the DFT code's own form of intrinsic atomic orbitals, and bond orders are Wiberg–Mayer indices in similar orbitals.", "spin_orbit_coupling": "Its shift is that of self-consistent two-component PBE0, in a triple-zeta basis with spin–orbit core potentials on heavy atoms. A light degenerate radical has its first-order lowering instead, and a free F, Cl or Br atom has its hydride's shift plus that lowering (an atom's from the DFT code's built-in PBE atom)."}, "check_against_measurements": "This kind of step is unchecked, as the check had no such case. On 16 measured enthalpies of reductive elimination (of H2, CH4, SiH4 or a halogen, mostly from groups 13 and 14), ωB97M-V is off by a mean of 11 kJ/mol (3.7%), and passes the marks that were set beforehand.", "check_of_the_search": "Of 139 random reactions that were searched again, with 2.5 times the effort and other random starts, 0 of 263 species and 2 of 32 saddles came out over 4 kJ/mol lower. The largest fall in a barrier was 41 kJ/mol (13%). The reaction enthalpies moved by a mean of 0.1 kJ/mol (0.04%). That leaves out 1 whose repeat hadn't ended.", "products_less_reactants": {"enthalpy_at_298_K_kJ_per_mol": {"ωB97M-V": 97.2, "PBE0-D3(BJ)": 105.2, "r²SCAN-D4": 98.7, "ωB97M(2)": 99.5, "CCSD(T)": 97.2}, "agreement": "The 5 values agree on its sign. They span 8 kJ/mol, or 8% of ωB97M-V's.", "its_parts_kJ_per_mol": {"ωB97M-V electronic energy": 115.2, "spin–orbit shift": -0.1, "PBE0-D3(BJ) zero-point energy": -17.9, "heating to 298 K": 0.0}, "PBE0-D3(BJ)_entropy_at_298_K_J_per_mol_K": 179, "ωB97M-V_Gibbs_energy_at_1_bar_kJ_per_mol": {"298 K": 44, "500 K": 6, "700 K": -32}, "D3(BJ)_dispersion's_part_of_PBE0's_value_kJ_per_mol": 21.0}, "barrier": {"path": "One step, in the reactant's spin, in which a hydrogen moves from the ligand's β carbon to the centre, through a four-membered ring. No other mechanism was searched, and one may be faster.", "search": "It's the lowest found in 40 tries with the learned potential OrbMol-v2, refined in PBE0-D3(BJ). It was followed downhill to both sides in PBE0-D3(BJ) too.", "check_against_measurements": "This reaction counts as unchecked, as the check had too few cases like it. A check on 9 measured activation energies (of β-hydride elimination from alkyls of B, Al and Ga, and of the decay of SiH4, Si2H6 and GeH4) missed its marks, as only 5 gave a saddle in PBE0. With ωB97M-V added for such saddles, 9 of the same cases give one, and ωB97M-V is off by a mean of 10 kJ/mol (6.3%), and most on Si2H6, whose saddle lies under its products. Its changes between like molecules are 83% off, and too few are clear for a verdict.", "from_the_separate_reactants_to_the_saddle_without_tunnelling": {"enthalpy_at_298_K_kJ_per_mol": {"ωB97M-V": 231.7, "PBE0-D3(BJ)": 225.1, "r²SCAN-D4": 203.9, "ωB97M(2)": 233.5, "CCSD(T)": 231.2}, "agreement": "The 5 values agree on its sign. They span 30 kJ/mol, or 13% of ωB97M-V's.", "its_parts_kJ_per_mol": {"ωB97M-V electronic energy": 249.7, "spin–orbit shift": 0.0, "PBE0-D3(BJ) zero-point energy": -16.0, "heating to 298 K": -2.0}, "PBE0-D3(BJ)_entropy_at_298_K_J_per_mol_K": -10, "ωB97M-V_Gibbs_energy_at_1_bar_kJ_per_mol": {"298 K": 235, "500 K": 235, "700 K": 235}, "D3(BJ)_dispersion's_part_of_PBE0's_value_kJ_per_mol": -3.4}, "saddle_in_PBE0-D3(BJ)": {"imaginary_wavenumber_cm⁻¹": 748, "breaking": [{"bond": "C–H", "length_Å": 1.689, "order": 0.3}, {"bond": "Sn–N", "length_Å": 2.417, "order": 0.29}], "forming": [{"bond": "Sn–H", "length_Å": 1.963, "order": 0.4}], "moving_hydrogen's_intrinsic_charge_e": -0.22, "centre's_intrinsic_charge_e": 1.27, "atoms_Å": "Sn 0.000 0.000 0.000; C -2.513 0.633 1.572; C -2.014 -0.488 0.675; C -2.960 -0.707 -0.494; C -1.865 -1.772 1.485; H -2.577 1.590 1.050; H -3.516 0.384 1.942; H -1.867 0.774 2.440; H -2.625 -1.509 -1.154; H -3.951 -0.984 -0.113; H -3.086 0.190 -1.103; H -2.838 -2.055 1.905; H -1.168 -1.645 2.317; H -1.514 -2.609 0.877; C 0.331 -2.309 -1.824; N 1.091 -1.531 -0.875; C 2.332 -1.090 -1.472; H 0.036 -1.742 -2.724; H -0.577 -2.708 -1.364; H 0.927 -3.166 -2.163; H 2.911 -0.487 -0.770; H 2.185 -0.495 -2.390; H 2.944 -1.959 -1.746; C 1.066 1.327 2.547; N 1.211 0.253 1.606; C 2.324 -0.607 1.903; H 0.278 2.014 2.236; H 1.996 1.908 2.650; H 0.816 0.950 3.551; H 3.292 -0.089 1.807; H 2.328 -1.474 1.244; H 2.262 -0.976 2.938; C -0.723 2.228 -1.280; N -0.073 2.411 -0.156; C 1.260 2.938 -0.321; H -0.323 0.677 -1.814; H -0.434 2.723 -2.213; H -1.768 1.934 -1.228; H 1.269 3.819 -0.973; H 1.679 3.219 0.644; H 1.940 2.192 -0.768"}}, "rates": {"method": "Transition-state theory for this one path, with no tunnelling or recrossing. It's capped where the step or its reverse would outrun the collisions of hard spheres 5 Å across. It's the forward rate alone, in the high-pressure limit, so a small molecule at a reactor's pressure can be far slower, and a surface far faster. The rates aren't checked against measurements, and an error of 10 kJ/mol changes one 8-fold at 300 °C. The methods share their entropies, whose error can be tenfold too, and isn't in the spread.", "200 °C": {"log10_of_the_rate_per_s": {"ωB97M-V": -13.0, "PBE0-D3(BJ)": -12.2, "r²SCAN-D4": -9.9, "ωB97M(2)": -13.2, "CCSD(T)": -12.9}, "spread_across_methods_in_powers_of_ten": 3.3, "in_ωB97M-V": {"set_by": "the saddle", "ΔH_kJ_per_mol": 232, "log10_of_the_prefactor_of_exp(−ΔH/RT)_per_s": 12.6}}, "300 °C": {"log10_of_the_rate_per_s": {"ωB97M-V": -8.4, "PBE0-D3(BJ)": -7.8, "r²SCAN-D4": -5.8, "ωB97M(2)": -8.5, "CCSD(T)": -8.3}, "spread_across_methods_in_powers_of_ten": 2.7, "in_ωB97M-V": {"set_by": "the saddle", "ΔH_kJ_per_mol": 232, "log10_of_the_prefactor_of_exp(−ΔH/RT)_per_s": 12.8}}, "400 °C": {"log10_of_the_rate_per_s": {"ωB97M-V": -5.1, "PBE0-D3(BJ)": -4.6, "r²SCAN-D4": -2.9, "ωB97M(2)": -5.2, "CCSD(T)": -5.1}, "spread_across_methods_in_powers_of_ten": 2.3, "in_ωB97M-V": {"set_by": "the saddle", "ΔH_kJ_per_mol": 232, "log10_of_the_prefactor_of_exp(−ΔH/RT)_per_s": 12.9}}}, "species": [{"species": "Sn(tBu)(NMe2)3", "name": "(tert-butyl)tris(dimethylamido)tin", "formula": "C10H27N3Sn", "spin": "singlet", "starts_relaxed": {"by the learned potential": 32, "by DFT, until clearly higher": 2}, "in_PBE0-D3(BJ)": {"bonds_to_the_centre": [{"ligand": "tBu", "count": 1, "distances_Å": {"Sn–C": 2.178}, "bond_order": 0.78, "relaxed_force_constant_N_per_m": 182, "ligand's_intrinsic_charge_e": -0.2}, {"ligand": "NMe2", "count": 2, "distances_Å": {"Sn–N": 2.035}, "bond_order": 0.77, "relaxed_force_constant_N_per_m": 243, "ligand's_intrinsic_charge_e": -0.38}, {"ligand": "NMe2", "count": 1, "distances_Å": {"Sn–N": 2.024}, "bond_order": 0.79, "relaxed_force_constant_N_per_m": 266, "ligand's_intrinsic_charge_e": -0.39}], "angles_degrees": {"C–Sn–N": [113, 114], "N–Sn–N": [100, 116]}, "centre's_charge_e": {"intrinsic": 1.35, "Bader": 1.98}, "dipole_moment_D": 1.41, "highest_filled_level_eV": -5.6, "orbital_gap_eV": 5.29, "zero_point_energy_kJ_per_mol": 959.7, "entropy_at_298_K_J_per_mol_K": 632, "strongest_harmonic_infrared_bands_[cm⁻¹,km/mol]": [[989, 299], [2941, 470], [2954, 244], [3000, 269], [3011, 161]], "atoms_Å": "Sn 0.000 0.000 0.000; C -2.534 0.317 1.558; C -1.971 -0.716 0.589; C -2.930 -0.913 -0.576; C -1.752 -2.038 1.314; H -2.691 1.288 1.083; H -3.503 -0.026 1.942; H -1.877 0.470 2.418; H -2.570 -1.653 -1.293; H -3.895 -1.272 -0.195; H -3.123 0.013 -1.121; H -2.710 -2.415 1.694; H -1.080 -1.928 2.169; H -1.333 -2.805 0.658; C 0.398 -2.195 -2.071; N 1.044 -1.366 -1.088; C 2.398 -1.033 -1.457; H 0.301 -1.717 -3.060; H -0.603 -2.484 -1.743; H 0.967 -3.123 -2.220; H 2.864 -0.418 -0.684; H 2.468 -0.487 -2.412; H 3.001 -1.945 -1.562; C 1.147 1.386 2.424; N 1.281 0.255 1.546; C 1.906 -0.880 2.170; H 0.654 2.214 1.910; H 2.133 1.740 2.757; H 0.567 1.159 3.335; H 2.929 -0.634 2.491; H 1.970 -1.715 1.471; H 1.368 -1.229 3.068; C -1.109 2.354 -1.578; N -0.040 1.900 -0.729; C 1.222 2.517 -1.057; H -2.063 1.918 -1.275; H -0.958 2.119 -2.645; H -1.217 3.445 -1.505; H 1.155 3.607 -0.940; H 2.007 2.160 -0.387; H 1.545 2.322 -2.092"}}, {"species": "SnH(tBu)(NMe2)2", "name": "(tert-butyl)bis(dimethylamido)hydridotin", "formula": "C8H22N2Sn", "spin": "singlet", "starts_relaxed": {"by the learned potential": 36, "by DFT, until clearly higher": 2}, "in_PBE0-D3(BJ)": {"bonds_to_the_centre": [{"ligand": "H", "count": 1, "distances_Å": {"Sn–H": 1.728}, "bond_order": 0.87, "relaxed_force_constant_N_per_m": 200, "ligand's_intrinsic_charge_e": -0.17}, {"ligand": "tBu", "count": 1, "distances_Å": {"Sn–C": 2.179}, "bond_order": 0.79, "relaxed_force_constant_N_per_m": 184, "ligand's_intrinsic_charge_e": -0.22}, {"ligand": "NMe2", "count": 2, "distances_Å": {"Sn–N": 2.027}, "bond_order": 0.81, "relaxed_force_constant_N_per_m": 262, "ligand's_intrinsic_charge_e": -0.38}], "angles_degrees": {"C–Sn–H": [113], "C–Sn–N": [110, 113], "H–Sn–N": [104, 115], "N–Sn–N": [100]}, "centre's_charge_e": {"intrinsic": 1.15, "Bader": 1.8}, "dipole_moment_D": 1.17, "highest_filled_level_eV": -5.71, "orbital_gap_eV": 5.45, "zero_point_energy_kJ_per_mol": 762.6, "entropy_at_298_K_J_per_mol_K": 551, "strongest_harmonic_infrared_bands_[cm⁻¹,km/mol]": [[988, 160], [1855, 202], [2939, 350], [2945, 133], [3003, 323]], "atoms_Å": "Sn 0.000 0.000 0.000; H 0.297 1.215 1.191; C 2.006 0.737 -2.086; C 0.485 0.658 -2.020; C -0.023 -0.364 -3.027; C -0.114 2.029 -2.298; H 2.321 1.054 -3.089; H 2.412 1.462 -1.375; H 2.475 -0.229 -1.884; H -1.108 -0.477 -2.993; H 0.417 -1.350 -2.864; H 0.246 -0.048 -4.043; H 0.193 2.375 -3.293; H -1.206 2.016 -2.283; H 0.222 2.777 -1.576; C 2.382 -1.383 1.233; N 1.101 -1.589 0.611; C 1.032 -2.812 -0.145; H 3.217 -1.334 0.515; H 2.608 -2.203 1.929; H 2.387 -0.456 1.811; H 0.038 -2.937 -0.579; H 1.220 -3.677 0.505; H 1.770 -2.862 -0.964; C -2.962 -0.099 -0.564; N -1.864 -0.808 0.039; C -2.257 -1.504 1.240; H -3.408 0.666 0.094; H -3.767 -0.798 -0.830; H -2.651 0.398 -1.485; H -1.401 -2.023 1.676; H -2.680 -0.837 2.010; H -3.023 -2.256 1.009"}}, {"species": "MeN=CH2", "name": "N-methylmethanimine", "formula": "C2H5N", "smiles": "C=NC", "spin": "singlet"}], "run_times": ["search over shapes, conformers and spins, with the learned potential OrbMol-v2, 3 runs (8 to 41 atoms): 23 to 456 s each on 4 vCPUs (AMD EPYC).", "PBE0-D3(BJ) relaxations and vibrations, in the DFT code, 2 runs (33 to 41 atoms): 432 to 694 s each on 16 vCPUs (AMD EPYC).", "single points in four functionals, with PBE0's charges and bond orders, in the DFT code, 3 runs (33 to 41 atoms): 213 to 313 s each on 16 vCPUs (AMD EPYC).", "PBE0-D3(BJ) relaxations and vibrations, in the DFT code (8 atoms): 34 s on 4 vCPUs (AMD EPYC).", "single points in four functionals, with PBE0's charges and bond orders, in the DFT code (8 atoms): 23 s on 4 vCPUs (AMD EPYC).", "PBE0 single points without and with spin–orbit coupling, in the DFT code, 2 runs (41 atoms): 34 to 35 s each on 16 vCPUs (AMD EPYC).", "CCSD(T) in a triple-zeta basis, and MP2 in a quadruple-zeta one, in the DFT code, 2 runs (33 to 41 atoms): 64 to 130 s each on one H200.", "PBE0 single points without and with spin–orbit coupling, in the DFT code (33 atoms): 53 s on 8 vCPUs (AMD EPYC).", "PBE0 single points without and with spin–orbit coupling, in the DFT code (8 atoms): 4 s on 4 vCPUs (AMD EPYC).", "CCSD(T) in a triple-zeta basis, and MP2 in a quadruple-zeta one, in the DFT code (8 atoms): 6 s on 8 vCPUs (AMD EPYC).", "search for the saddle point, with the learned potential OrbMol-v2 (41 atoms): 2,496 s on 4 vCPUs (AMD EPYC).", "PBE0-D3(BJ) saddle search and vibrations, in the DFT code (41 atoms): 1,327 s on 16 vCPUs (AMD EPYC).", "CCSD(T) in a triple-zeta basis, and MP2 in a quadruple-zeta one, in the DFT code (41 atoms): 169 s on one H100."]}